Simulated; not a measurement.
{"formula": "Sc3InO2", "space_group": "Pmmn", "property": "orbital make-up of the electronic states", "method": {"name": "r²SCAN, with Löwdin's projections of the states", "program": "our DFT code", "known_error": "In our tests on 61 crystals, our DFT code and VASP agreed within 0.05 eV on a centre and 1 point on a share nine times in ten, but another choice of orbitals often changes a share by 10 to 60% of itself, and typically moves a centre by 0.1 eV, or by 0.3 for an early metal's d and 0.7 for a metal's p."}, "notes": ["Our DFT code projects the states on free atoms' orbitals, made orthogonal by Löwdin's method, and our own script averages over energy, so counts and shares are approximate.", "A shell's centre is the mean energy of the middle 80% of its filled states, over all its element's atoms, and its marks are the means around their 10% and 90% points. Its count includes its share of the bonds, so a formally empty shell has one too.", "What a shell has below the lowest energy that is counted, as in the 2s bands of N, O and F, is left out, so its count can be short.", "Energies are from the Fermi level, and states are counted down to −12 eV, or −17 for In 5s. A shell may have gaps between its marks, so its centre is a mean and needn't be a level. Weight in a distant band can pull a mark far out, and the centre too.", "Densities of states are of both spins, and are converged to about 5%, except beside narrow peaks and in dips. Those at the Fermi level are averaged over about 0.1 eV, so beside a steep edge they take in its tail.", "The rest of the states lies in shells that aren't named, such as most elements' outer s, or in no orbital, as between the atoms. Most metals' empty p shells aren't projected on, so their neighbours' counts and shares take in part of that weight.", "The d shell of Sc is wide enough to take in part of the neighbours' states, so its weight in the filled states and at the Fermi level can be too high.", "These states are calculated without spin–orbit coupling, which would split In 5p."], "structure": {"origin_choice": 2, "cell": {"a": 3.508, "b": 10.63, "c": 5.785}, "sites": [["Sc", "2a", 0.25, 0.25, 0.1911], ["Sc", "4e", 0.25, 0.0222, 0.7734], ["In", "2b", 0.25, 0.75, 0.3769], ["O", "4e", 0.25, 0.0641, 0.1231]], "relaxed_in": "r²SCAN", "starting_structure": "a calculated one from the Alexandria database"}, "values": {"filled_shells": {"Sc 3d": {"electrons_per_atom": 1.5, "centre_eV": -3.56, "lower_mark_eV": -7.2, "upper_mark_eV": -0.4}, "In 5s": {"electrons_per_atom": 1.3, "centre_eV": -5.89, "lower_mark_eV": -7.5, "upper_mark_eV": -4.0}, "In 5p": {"electrons_per_atom": 2.8, "centre_eV": -1.89, "lower_mark_eV": -4.5, "upper_mark_eV": -1.0}, "O 2p": {"electrons_per_atom": 4.9, "centre_eV": -6.45, "lower_mark_eV": -7.4, "upper_mark_eV": -5.4}}, "states_at_the_fermi_level_per_eV_per_atom": 0.32, "mean_states_per_eV_per_atom_in_ranges_from_the_fermi_level": {"−1.5 to 0 eV": 0.31, "−0.3 to 0 eV": 0.21, "0 to 0.3 eV": 0.41, "0 to 1.5 eV": 0.8}, "shares_at_the_fermi_level_percent": {"Sc 3d": 85, "In 5p": 5, "O 2p": 1, "In 5s": 1, "the rest": 8}, "states_at_the_fermi_level_per_eV_per_atom_of_its_element": {"Sc 3d": 0.54, "In 5s": 0.01, "In 5p": 0.1, "O 2p": 0.013}}, "ground_state": {"method": "r²SCAN", "program": "our DFT code", "energy_above_hull_meV_per_atom": 74, "magnetic_order": "none"}, "notes_on_the_results": {"notes": ["Within 1.5 eV of the Fermi level the density of states, per eV and atom and averaged over about 0.1 eV, is highest (1.43) at +0.80 eV. Within 1.5 eV of the Fermi level it is lowest (0.17) at −0.80 eV."]}, "run_times": {"this_property": ["Our DFT code, r²SCAN single point with density of states (12 atoms, 240 k-points, 1,596-point k-mesh for the density of states): 37 s on 16 vCPUs (AMD EPYC)."]}}